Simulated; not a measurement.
{"step": "Mo((CH3)3CN)2(N(CH3)2)2(NH)* → Mo((CH3)3CN)2(HN(CH3)2)(N(CH3)2)N*", "face": "β-Mo₂N(001)", "about": "Part of a network of reactions for the thermal atomic layer deposition of Mo2N on itself. The slab was cut from the crystal at rev-vdW-DF2's lattice (a = 4.244, c = 7.987 Å), and is 10.3 Å thick, with its lowest 67% of atoms held and Mo and N outermost. In rev-vdW-DF2 it had the lowest surface energy of 12 endings with the film's own formula, of 8 low-index faces that aren't polar, each in its smallest cell. In rev-vdW-DF2's tests of this slab with Cl, CO and an adatom, a finer k-mesh than the energies' moved an energy of adsorption by up to 0.03 eV (1.3%), a wider cell (where the site was the same) by 0.01 eV (0.4%), and more held layers by 0.01 eV (0.6%), where the percentages are of those energies' mean size. In rev-vdW-DF2 3.5% of the bulk crystal's phonon modes are imaginary, down to 125i cm⁻¹, so it may distort, though this slab didn't. By that functional's static energies this ending would take up more N wherever the film is stable, so a lone fragment here binds to a face that would probably be partly covered. Vibrations are taken on a rigid slab, so by the reduced mass the stretch of a bond to one of its N, other than H's, can be a quarter or more too low. The film is taken to be this form of the crystal, though it may grow in another, or be amorphous.", "method": "Plane-wave PAW DFT in our DFT code. rev-vdW-DF2 made the structures and vibrations, from starts that learned potentials proposed, and r²SCAN+rVV10, optB88-vdW and RPBE are single points on those structures. optB88-vdW is close kin to rev-vdW-DF2, so their agreement shows little, and RPBE has no dispersion, so it binds large fragments too weakly. A star marks what is adsorbed. Each fragment is alone in its cell on a clean face, where a film that grows is crowded and rough. Energies are electronic, with no zero-point energy unless they say so. The slab is Mo108N54, with its lowest 108 atoms held, in a cell of 1.62 nm² by 30 Å, with a dipole correction. Its k-mesh is 2×2 shifted for structures and 2×2 shifted for energies, which are extrapolated from a Gaussian smearing of 0.2 eV. Each energy had a search for lower electronic states. rev-vdW-DF2's also tested for a magnet, and the other methods have spin only where it found one. Wavenumbers are with the slab held still, so by the reduced mass the stretch of a bond to one of its atoms is too low, by up to about half where that atom is much the lighter. Reactants and products are each at their lowest found, and apart, from runs that aren't among those timed here. Atoms count as bonded within 1.22 times the sum of their covalent radii plus 0.1 Å, and hollows of different stacking aren't told apart.", "search": "The learned potential PET-MAD began 18 scans and 40 guesses with the bonds half made, and refined the lowest, which it also tried at 24 other places. Another learned potential climbed from 32 copies of the lowest tops. DFT tried 2 of the lowest paths, and a lower one may exist. Moves between sites and conformers are taken to be faster than the step. One calculator jumped between all these structures, which is the likely cause of any warning on its trajectory's energy.", "known_errors": ["Against 15 barriers of small molecules on Ru, Rh, Ir and NiAl, derived from measurements (three are those of functionals that match molecular beams, one of them RPBE), the mean absolute error was 0.41 eV (46% of the mean size) in rev-vdW-DF2, 0.50 (55%) in r²SCAN+rVV10, 0.35 (39%) in optB88-vdW and 0.16 (18%) in RPBE. On average rev-vdW-DF2 put the 7 from the gas 0.56 eV (77%) too low, the 5 splittings on the surface 0.29 eV (31%) too low and the 3 recombinations 0.28 eV (22%) too high. In rev-vdW-DF2, 29 differences between them of over 0.2 eV (0.87 on average) were 58% off, and 86% had the right sign. So rev-vdW-DF2 missed our pass mark (0.2 eV and 25%, with differences under 50% off and 85% right in sign). RPBE met it. Trends between faces are barely tested. No measured case had a halogen, a precursor or a large ligand, or was on Mo or a silicide.", "In all 26 whole reactions that were checked against tabulated enthalpies (of metal halides, carbonyls and RuO₄), all four methods put the way from the gaseous precursor to the film too far uphill, by a mean 1.6 to 1.9 eV a molecule (47% to 57% of the mean size). Their spread doesn't show this error, and how it's shared among the steps is unknown.", "A random 162 steps were searched again on PET-MAD alone, about three times as hard and from another seed. In rev-vdW-DF2 its top was over 0.1 eV lower (about 14% of a typical barrier) in 24, and that much higher in 11. Only 10 of the lower ones were converged saddles that lead to the products, and those were at most 0.5 eV lower.", "As a test of the program alone, VASP made r²SCAN+rVV10 single points on the same structures for 1099 steps of smaller fragments without spin. Its barriers differed from our DFT code's by a mean 0.004 eV (0.6% of their mean size), and by at most 0.03."], "outcome": "The top is a saddle that was converged on DFT's forces, with a negative curvature along its mode. DFT relaxations from its two sides gave the structures before and after it. Those could stop at 0.05 eV/Å, so either may be a shelf and no true minimum.", "top_above_the_reactants_eV": {"rev-vdW-DF2": 0.89, "r²SCAN+rVV10": 0.88, "optB88-vdW": 0.99, "RPBE": 1.23, "range": "0.35 eV, 35% of their mean size (0.11 eV without RPBE)"}, "reaction_energy_eV": {"rev-vdW-DF2": 0.07, "r²SCAN+rVV10": 0.08, "optB88-vdW": 0.11, "RPBE": 0.28, "range": "0.21 eV, 156% of their mean size (0.04 eV without RPBE)", "signs": "agree"}, "rates": {"about": "By transition-state theory, at kT/h over the highest in free energy of the top and the two sides, with no tunnelling, diffusion or count of equivalent paths. Where two fragments meet, a constant is per site, and is to be multiplied by both coverages. The adsorbate's atoms vibrate harmonically on a rigid slab, with imaginary modes and those under 50 cm⁻¹ raised to that, which understates the entropy of what is loosely bound.", "°C": [200, 300, 400], "forward": {"rev-vdW-DF2_zero_point_change_to_the_top_eV": -0.18, "rev-vdW-DF2_prefactor_over_the_top_at_300_°C_per_s": "2.0e+12", "log10_rate_constant_per_s": {"rev-vdW-DF2": [4.7, 6.1, 7.0], "r²SCAN+rVV10": [4.8, 6.1, 7.1], "optB88-vdW": [3.6, 5.2, 6.3], "RPBE": [1.0, 3.0, 4.4], "range": [3.8, 3.1, 2.7], "range_without_RPBE": [1.2, 0.9, 0.8]}}, "backward": {"rev-vdW-DF2_zero_point_change_to_the_top_eV": -0.2, "rev-vdW-DF2_prefactor_over_the_top_at_300_°C_per_s": "4.5e+12", "log10_rate_constant_per_s": {"rev-vdW-DF2": [6.1, 7.3, 8.1], "r²SCAN+rVV10": [6.2, 7.4, 8.2], "optB88-vdW": [5.4, 6.7, 7.6], "RPBE": [4.6, 6.1, 7.1], "range": [1.6, 1.3, 1.1], "range_without_RPBE": [0.8, 0.7, 0.6]}}}, "in_rev-vdW-DF2": {"apart": {"Mo((CH3)3CN)2(N(CH3)2)2(NH)*": "Mo to 4 Mo and 1 N; N to 1 Mo (×4)", "Mo((CH3)3CN)2(HN(CH3)2)(N(CH3)2)N*": "Mo to 4 Mo; H to 1 Mo (×2); N to 1 Mo (×4)"}, "along_the_path": {"before": {"eV_against_the_top_on_the_structures_mesh": -0.69, "parting_N48–H49_Å": 1.02, "forming_N43–H49_Å": 2.73, "bonded": "Mo to 4 Mo; N to 1 Mo (×4); H to 1 Mo"}, "top": {"eV_against_the_top_on_the_structures_mesh": 0.0, "parting_N48–H49_Å": 1.14, "forming_N43–H49_Å": 1.48, "bonded": "Mo to 4 Mo; N to 1 Mo (×4)"}, "after": {"eV_against_the_top_on_the_structures_mesh": -0.84, "parting_N48–H49_Å": 2.26, "forming_N43–H49_Å": 1.02, "bonded": "Mo to 4 Mo; N to 1 Mo (×4)"}}, "at_the_top": {"bonds_to_the_slab_Å": {"Mo1–Mo(s)": [2.74, 2.79, 2.79, 3.02], "N15–Mo(s)": [2.02], "N29–Mo(s)": [1.99], "N34–Mo(s)": [2.18], "N48–Mo(s)": [1.82]}, "own_bonds_Å": {"C2–C6": 1.54, "C6–C7": 1.54, "C6–C11": 1.54, "Mo1–N15": 1.95, "C6–N15": 1.47, "C16–C20": 1.53, "C20–C21": 1.54, "C20–C25": 1.54, "Mo1–N29": 2.03, "C20–N29": 1.47, "Mo1–N34": 2.37, "C30–N34": 1.46, "N34–C35": 1.46, "Mo1–N43": 2.42, "C39–N43": 1.45, "N43–C44": 1.46, "Mo1–N48": 2.13, "N48–H49": 1.14}, "bader_charge_e": -1.83, "bader_charges_e": {"Mo1": 1.52, "C2": 0.03, "C6": 0.37, "C7": -0.06, "C11": 0.01, "N15": -1.08, "C16": 0.03, "C20": 0.37, "C21": 0.02, "C25": -0.02, "N29": -1.11, "C30": 0.31, "N34": -1.06, "C35": 0.3, "C39": 0.35, "N43": -1.07, "C44": 0.33, "N48": -1.19}, "work_function_eV": {"clean": 4.16, "with_it": 3.62}, "d_band_centre_of_the_bonded_atoms_when_clean_eV": -0.31, "largest_move_of_a_slab_atom_Å": 0.25, "wavenumbers_cm-1": "686i 65 71 86 103 114 119 131 138 143 153 162 165 178 187 189 199 207 218 227 235 239 249 259 265 275 280 285 298 298 306 308 315 321 332 337 347 374 379 390 401 403 423 432 467 493 504 516 519 531 568 615 772 774 788 869 871 879 887 902 910 912 933 940 957 968 972 1004 1007 1011 1030 1032 1065 1077 1109 1113 1129 1131 1136 1172 1176 1183 1184 1187 1192 1227 1267 1274 1293 1299 1328 1348 1350 1354 1378 1388 1391 1399 1400 1402 1403 1412 1415 1424 1425 1427 1428 1431 1434 1439 1441 1448 1455 1459 1480 1492 1764 2582 2614 2696 2714 2783 2790 2813 2831 2837 2855 2901 2902 2927 2956 2956 2964 2967 2971 2985 2998 3019 3021 3024 3042 3051 3058 3060 3071 3088 3117", "structure_Å": "Mo1 0.00 0.00 1.82; C2 3.81 -1.18 2.90; H3 4.61 -1.15 3.65; H4 4.30 -1.39 1.93; H5 3.12 -2.00 3.14; C6 3.07 0.17 2.81; C7 4.08 1.24 2.33; H8 4.83 1.46 3.10; H9 4.64 0.82 1.46; H10 3.57 2.19 2.09; C11 2.60 0.63 4.20; H12 2.46 1.72 4.22; H13 1.65 0.16 4.46; H14 3.36 0.38 4.96; N15 1.95 0.04 1.86; C16 -0.46 2.66 4.31; H17 -0.34 3.50 5.02; H18 -1.47 2.27 4.42; H19 0.25 1.87 4.58; C20 -0.22 3.15 2.88; C21 1.13 3.88 2.80; H22 1.22 4.39 1.82; H23 1.21 4.67 3.57; H24 1.97 3.18 2.91; C25 -1.32 4.18 2.55; H26 -1.28 5.04 3.24; H27 -2.34 3.76 2.60; H28 -1.11 4.60 1.54; N29 -0.21 2.02 1.93; C30 -3.04 -1.31 2.38; H31 -4.08 -1.39 1.93; H32 -2.48 -2.22 2.15; H33 -3.21 -1.26 3.47; N34 -2.37 -0.11 1.88; C35 -3.13 1.03 2.39; H36 -3.31 0.96 3.48; H37 -4.16 1.06 1.92; H38 -2.60 1.96 2.17; C39 -1.14 -0.52 5.05; H40 -1.67 -1.37 5.55; H41 -0.61 0.03 5.86; H42 -1.90 0.16 4.64; N43 -0.24 -0.99 4.02; C44 0.67 -1.97 4.62; H45 0.10 -2.77 5.13; H46 1.35 -1.54 5.39; H47 1.29 -2.44 3.84; N48 -0.22 -2.11 1.80; H49 -0.51 -1.92 2.89; Mo(s) -2.16 -0.05 -0.29; Mo(s) 1.96 -0.02 -0.16; Mo(s) -0.11 1.99 -0.06; Mo(s) -0.08 -2.09 -0.01"}}, "notes": ["Past the top further bonds part, to give Mo((CH3)3CN)2(N(CH3)2)N* + HN(CH3)2*, so the path doesn't end at the equation's products, and any backward rate follows only from detailed balance."], "run_times": ["a search for a fragment's poses with the learned potential PET-MAD (211 atoms): 3,140 s on 16 vCPUs (AMD EPYC).", "a search for a step's saddles with the learned potential PET-MAD (211 atoms): 3,621 s on 16 vCPUs (Intel Xeon).", "rev-vdW-DF2 search for a saddle and its ends in our DFT code, with the learned potential PET-MAD choosing the steps (211 atoms): 3,765 s on 16 vCPUs (AMD EPYC).", "rev-vdW-DF2 relaxation of a slab in our DFT code (162 atoms): 446 s on 16 vCPUs (Intel Xeon).", "rev-vdW-DF2 single point on a slab in our DFT code, with a search for lower electronic states, 3 runs (162 to 211 atoms): 199 to 3,523 s each on 16 vCPUs (AMD EPYC, Intel Xeon).", "r²SCAN+rVV10 single point on a slab in our DFT code, with a search for lower electronic states, 2 runs (162 to 211 atoms): 519 to 1,367 s each on 16 vCPUs (Intel Xeon).", "optB88-vdW single point on a slab in our DFT code, with a search for lower electronic states, 2 runs (162 to 211 atoms): 121 to 302 s each on 16 vCPUs (AMD EPYC, Intel Xeon).", "RPBE single point on a slab in our DFT code, with a search for lower electronic states, 2 runs (162 to 211 atoms): 73 to 101 s each on 16 vCPUs (AMD EPYC, Intel Xeon).", "searches for saddles and their ends with a learned potential, and not DFT (211 atoms): 31 s on one shared H100.", "rev-vdW-DF2 force constants of an adsorbate by finite differences in our DFT code, 9 runs (211 atoms): 2,373 to 4,750 s each on 16 vCPUs (AMD EPYC, Intel Xeon)."]}